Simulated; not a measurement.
{"formula": "SrEuCl2F2", "space_group": "P4mm", "property": "electric field gradients and quadrupole couplings", "method": {"name": "r²SCAN", "program": "dft", "known_error": "In our tests on 74 crystals, none a known magnet or with a U, 83 quadrupole couplings lay typically 10% from the measured ones, but small ones can be far off, and in four salts with nearly degenerate d orbitals Fe's Mössbauer splittings were mostly 1.6 to 3 times too large."}, "notes": ["The gradients are for atoms at rest. Vzz is the tensor's principal value of largest size. A coupling is the size of eQVzz/h, for the isotope's tabulated quadrupole moment Q (Stone, IAEA, INDC(NDS)-0833, 2021). A site's number counts its element's sites in the structure's order.", "Spin–orbit coupling is left out, which can move the gradients at and beside Eu. In our tests it moved some heavy elements' by next to nothing, and Bi's in Bi₂Se₃ by over half.", "We haven't compared a gradient at Eu with measurement, so the known error doesn't cover it.", "The gradients are those of the magnetic state, whose order, uneven filling of the orbitals or slight distortion can give a site a gradient or an asymmetry that the structure's symmetry forbids. Where it makes a site's atoms differ, the largest is given. An NQR line leaves out the hyperfine field of that order, which would split it.", "The remaining notes are on the crystal's structure and ground state.", "r²SCAN can make the volume of a compound of divalent Eu 5% too small.", "r²SCAN puts europium's filled 4f states too high, so the real gap may be much wider than r²SCAN's.", "r²SCAN can choose the wrong magnetic order, or give one to a crystal that really has none."], "caution": "The crystal's structure or ground state is in some doubt; see the notes after the results.", "structure": {"cell": {"a": 4.106, "c": 6.98}, "sites": [["Sr", "1a", 0, 0, 0], ["Eu", "1b", 0.5, 0.5, 0.4053], ["Cl", "1a", 0, 0, 0.5536], ["Cl", "1b", 0.5, 0.5, 0.8445], ["F", "2c", 0.5, 0, 0.2008]], "relaxed_in": "r²SCAN", "starting_structure": "a calculated one from the Open Quantum Materials Database"}, "values": {"sites": {"Sr": {"Vzz_1e21_V_per_m2": 0.71, "asymmetry": 0.0, "isotope": "87Sr", "quadrupole_coupling_size_MHz": 5.26, "highest_NQR_line_MHz": 0.877}, "Eu": {"Vzz_1e21_V_per_m2": 1.03, "asymmetry": 0.0, "isotope": "151Eu", "quadrupole_coupling_size_MHz": 22.5, "highest_NQR_line_MHz": 6.74}, "Cl1": {"Vzz_1e21_V_per_m2": -1.83, "asymmetry": 0.0, "Vzz_axis": "along c (towards a neighbouring Sr)", "isotope": "35Cl", "quadrupole_coupling_size_MHz": 3.62, "highest_NQR_line_MHz": 1.81}, "Cl2": {"Vzz_1e21_V_per_m2": -1.35, "asymmetry": 0.0, "Vzz_axis": "along c (towards a neighbouring Eu)", "isotope": "35Cl", "quadrupole_coupling_size_MHz": 2.66, "highest_NQR_line_MHz": 1.33}, "F": {"Vzz_1e21_V_per_m2": -0.54, "asymmetry": 0.35}}}, "ground_state": {"method": "r²SCAN", "program": "dft", "energy_above_hull_meV_per_atom": 0, "magnetic_order": "ferromagnetic", "kind_of_order_is_decided_in_this_method": false}, "notes_on_the_results": {"notes": ["By Löwdin's projections, Cl1's p orbital along the axis of Vzz holds 1.83 electrons, and the two across it 1.81 each on average; Cl2's p orbital along the axis of Vzz holds 1.83 electrons, and the two across it 1.82 each on average. These counts move charge from anions to cations, so they compare only between sites with like neighbours, and to about 0.03 electron. In our tests an imbalance of under 0.2 electron followed the gradient poorly.", "The remaining notes are on the crystal's structure and ground state.", "The magnetic order is undecided, since the lowest states are too close to rank with confidence.", "The gap depends on the order: in r²SCAN and on the same k-points, another state, with opposed spins and no net moment, has a gap that is 0.07 eV wider."]}, "run_times": {"this_property": ["r²SCAN single point with electric field gradients (6 atoms, 392 k-points, spin-polarised): 32 s on 4 vCPUs (Intel Xeon).", "r²SCAN single point (6 atoms, 392 k-points, spin-polarised): 36 s on 4 vCPUs (AMD EPYC).", "Together these used 4.5 vCPU-minutes."]}}